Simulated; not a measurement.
{"title": "On ScF₃(100) at its fivefold site, Al(CH₃)₃ hands one CH₃ to one Sc atom, and leaves with one of the surface's halogen atoms", "sort": "barrier of a ligand exchange", "process": "A model of a step in thermal atomic layer etching. Materials and reagents are varied systematically, so this pair needn't be a known or workable etch.", "equation": "F* + Al(CH₃)₃ → CH₃* + AlF(CH₃)₂", "notation": "A star marks what is bound to the surface. Each gas is the one written molecule, though some would condense or form dimers, as those of Al and Ga do strongly.", "surface": "ScF₃(100) at its fivefold site. The reacting atom is one of the top Sc atoms, chosen for its low coordination. It starts with 5 F as neighbours, of which no F is terminal. Only paths that hand the ligand to that atom were searched.", "series": [{"series": "On fluorides and fluorinated surfaces, Al(CH₃)₃ hands one CH₃ to a metal atom, and leaves with one of the surface's halogen atoms", "what_changes": "the surface", "here": "ScF₃(100) at its fivefold site"}, {"series": "On ScF₃(100) at its fivefold site, a reagent hands one CH₃ to one Sc atom, and leaves with one of the surface's halogen atoms", "what_changes": "the reagent", "here": "Al(CH₃)₃"}, {"series": "On ScF₃(100) at its fivefold site, M(CH₃)₃ hands one CH₃ to one Sc atom, and leaves with one of the surface's halogen atoms", "what_changes": "the central atom M", "here": "Al"}, {"series": "On ScF₃(100) at its fivefold site, a compound of Al hands one CH₃ to one Sc atom, and leaves with one of the surface's halogen atoms", "what_changes": "the ligands that stay", "here": "Al(CH₃)₃"}, {"series": "On ScF₃(100) at its fivefold site, Al(CH₃)₂L hands one L to one Sc atom, and leaves with one of the surface's halogen atoms", "what_changes": "the ligand L", "here": "CH₃"}, {"series": "On ScF₃(100) at its fivefold site, Al(CH₃)₃ hands one CH₃ after another to one Sc atom", "what_changes": "the number that the atom has already", "here": 0}, {"series": "On ScF₃(100) at its fivefold site, AlL₃ hands one L to one Sc atom, and leaves with one of the surface's halogen atoms", "what_changes": "the ligand L", "here": "CH₃"}], "method": {"slab": "The slab was cut from the crystal, at r²SCAN+rVV10's lattice, as a stoichiometric and nonpolar one whose ending the learned potential PET-MAD chose. Both its sides were relaxed in r²SCAN+rVV10 before its lowest atoms were held. For this record DFT relaxed all but the 35 held atoms of the slab's 120 (Sc₃₀F₉₀), in a periodic cell of 12.72 by 12.72 Å at 90° (1.62 nm²) that is 30 Å high.", "dft": "Plane-wave PAW DFT, with a cutoff of 570 eV (around which the plane waves fade out), the Γ point alone, Gaussian smearing of 0.02 eV and a dipole correction. Each gas is one molecule in a box, at the same cutoff. Structures were converged on r²SCAN+rVV10's own forces, to 0.03 eV/Å unless a doubt says otherwise, by our optimiser, in which a learned potential only chooses the next point. Each energy is then a single point with a search for lower electronic states, magnetic ones included. The values in HSE06-D3(BJ), rev-vdW-DF2, RPBE and ωB97M-V are such single points on r²SCAN+rVV10's structures, and not those methods' own minima or saddles. RPBE has no dispersion term, so can put a state that dispersion binds, as it does a large adsorbed molecule, far too high.", "search": "Paths were searched with the potential PET-MAD (PET-MAD-S 1.6, learned from r²SCAN without spin), with D3(BJ) added. From 48 choices of reacting atoms it relaxed 205 poses with the bonds half made, tried to climb from 44 of them to saddles, and drove the bonds from 20 other starts, and found 25 paths, repeats included. The choices were of these sorts: Al goes to a bridging F of the same Sc atom; Al goes to a terminal F that isn't bonded to that Sc atom. 4 of the lowest paths were then tried in DFT. The record gives one that runs downhill from the gas if there is one, and otherwise the lowest, preferring those without side reactions. A lower path, or another reaction altogether, may exist. Any barrier between the gas and the path's start wasn't searched for in DFT. Where a path's products lie above its saddle, it was ranked mostly by their energy in the potential. The potential also searched for deeper bound states, from about 30 starts in which the ligand had already passed. In r²SCAN+rVV10, none had a rise to the products over 0.1 eV above the path's largest.", "warnings": "The optimiser's points go through the program's interface for dynamics, which can warn of a trajectory's energy whenever the search jumps to an unrelated structure. A real change of electronic state at a given structure shows against its single point, and is then listed as a doubt."}, "known_errors": ["This sort missed our check against the temperatures at which chlorosilanes begin to exchange Cl for F on fluoride powders, which tests only an order. Over 14 cases, the path's highest point over the free reagent in r²SCAN+rVV10 put 16 of 22 like pairs (73%) in the measured order, where the mark was 75% and chance gives 50%. No other reagent or sort of surface was tested. Si(CH₃)₄, which doesn't react, lay above SiCl₄ on 5 of the 5 fluorides that have both values, where the mark was 5 of 6. No single step's measured barrier was found.", "A search with twice the effort and another seed led DFT to a highest saddle or a product over 0.1 eV lower in 8 of 28 repeated cases (by up to 1.19 eV), and to another sort of outcome in 3. On bare oxides alone, it found a lower one in 4 of 7. A finer k-mesh changed 14 cases' energies by 0.003 eV on average (0.4% of their mean size), and by at most 0.01.", "Molecules and crystals passed our check of the changes between like cases, against measured or tabulated enthalpies, which include the vibrations that these energies lack. r²SCAN+rVV10's mean errors, with their shares of the enthalpies' mean size, were 0.17 eV (5%) for 19 sublimations of halides, 0.10 eV (9%) for 13 gaseous dimers and adducts, 0.31 eV (33%) for 9 gas reactions that each exchange two to four F for Cl (half of it from InF₃ alone) and 0.33 eV (35%) for 4 reactions that form gaseous acetylacetonates. In the first two groups its values mostly lie above the enthalpies. On r²SCAN+rVV10's structures the four shares were 4, 8, 50 and 52% in HSE06-D3(BJ); 11, 10, 39 and 46% in rev-vdW-DF2; 43, 42, 41 and 53% in RPBE; 4, 5, 35 and 24% in ωB97M-V.", "Energies are electronic ones, extrapolated to no smearing, with no zero-point, thermal or entropy terms and no spin–orbit coupling. They hold for this slab and coverage, and the slab's size wasn't varied for this case."], "doubts": ["Some of these results are doubtful; see the notes after them."], "reacting_bonds": {"site_and_mechanism": "Al goes to a terminal F that isn't bonded to that Sc atom", "bonds_to_form": ["C122–Sc23", "Al121–F112"], "bonds_to_break": ["Al121–C122"]}, "outcome": "No saddle was found on this path. The atoms were dragged into the product's bonding, and fell out of it when they were let go. So as far as it was followed, the step needs only the rise to the products apart. The rest of the way to the gas wasn't calculated.", "values": [{"quantity": "rise with no saddle", "definition": "The energy of the products apart less that of the path's start. r²SCAN+rVV10 found no saddle on the way. The other methods didn't test for one.", "eV": {"r²SCAN+rVV10": 2.63, "HSE06-D3(BJ)": 2.59, "rev-vdW-DF2": 2.2, "RPBE": 1.3, "ωB97M-V": 2.54}, "agreement": "The slab's 4 methods with dispersion span 0.43 eV, or 16% of r²SCAN+rVV10's value."}, {"quantity": "adsorption energy", "definition": "The energy of the path's start less that of the reactants apart. It's negative where the gas binds. That state is a chemically bound adduct, with Al121–F112 formed. Only places near the reacting sites were searched.", "eV": {"r²SCAN+rVV10": -1.96, "HSE06-D3(BJ)": -1.8, "rev-vdW-DF2": -1.51, "RPBE": -0.4, "ωB97M-V": -1.9}, "agreement": "The slab's 4 methods with dispersion agree on the sign, and span 0.45 eV, or 23% of r²SCAN+rVV10's value. RPBE, without dispersion, has the same sign as r²SCAN+rVV10."}, {"quantity": "reaction energy", "definition": "The energy of the products apart less that of the reactants apart. It's negative where the step releases energy. The surface after was relaxed from this path's end, and may not be in its lowest form.", "eV": {"r²SCAN+rVV10": 0.67, "HSE06-D3(BJ)": 0.79, "rev-vdW-DF2": 0.69, "RPBE": 0.9, "ωB97M-V": 0.65}, "agreement": "The slab's 4 methods with dispersion agree on the sign, and span 0.14 eV, or 21% of r²SCAN+rVV10's value. RPBE, without dispersion, has the same sign as r²SCAN+rVV10."}], "notes": ["DFT also converged a saddle of a proposed path, at -1.23 eV from the reactants apart, which isn't on the path that is given."], "states": {"about": "All of these are r²SCAN+rVV10's, unless a key names another method. An atom's number is its place in the cell, and a bonded neighbour is any atom within about 1.3 times the sum of the covalent radii, which at a saddle can be a mere contact. Energies count from the surface before the step, with any arriving gas far away. Stiff vibrations are the harmonic ones above 1300 cm⁻¹, of the atoms around the reacting bonds alone. A slab's gap and edges are those of the whole thin slab at its k-points, surface states and underside included, so they aren't the material's own. Where a molecule has no bound empty level, its LUMO is a state of its box. The dipole is the whole cell's, and is positive where its positive end is on top.", "in_order": [{"state": "the surface before the step", "is": "a minimum", "bonded_neighbours_Å": {"Sc23": "F70 1.92, F97 1.98, F98 1.99, F99 1.99, F92 1.99", "F112": "Sc24 1.83"}, "bader_charges_e": {"Sc23": 2.27, "F112": -0.69}, "gap_eV": {"r²SCAN+rVV10": 5.96, "HSE06-D3(BJ)": 7.66}, "band_edges_from_the_vacuum_eV": {"r²SCAN+rVV10": {"highest_filled": -10.08, "lowest_empty": -4.12}, "HSE06-D3(BJ)": {"highest_filled": -11.18, "lowest_empty": -3.52}}, "dipole_e_Å": 0.01}, {"state": "the arriving gas", "is": "a molecule of AlC₃H₉", "lengths_Å": {"Al121–C122": 1.95}, "stiff_vibrations_per_cm": [1443, 1446, 3009, 3071, 3098], "bonded_neighbours_Å": {"Al121": "C122 1.95, C126 1.95, C130 1.95", "C122": "H123 1.09, H124 1.09, H125 1.10, Al121 1.95"}, "bader_charges_e": {"Al121": 2.35, "C122": -0.75}, "homo_lumo_gap_eV": {"r²SCAN+rVV10": 5.76, "HSE06-D3(BJ)": 6.42}}, {"state": "the path's start", "is": "a minimum", "energy_eV": -1.96, "lengths_Å": {"C122–Sc23": 2.71, "Al121–F112": 1.85, "Al121–C122": 2.02}, "stiff_vibrations_per_cm": [1453, 1455, 2976, 3105, 3129], "bonded_neighbours_Å": {"Sc23": "F70 1.97, F97 2.00, F92 2.00, F98 2.02, F99 2.05, H123 2.27, C122 2.71", "F112": "Al121 1.85, Sc24 1.99", "Al121": "F112 1.85, C130 1.94, C122 2.02, C126 2.03", "C122": "H124 1.09, H123 1.09, H125 1.10, Al121 2.02, Sc23 2.71"}, "bader_charges_e": {"Sc23": 2.26, "F112": -0.84, "Al121": 2.42, "C122": -0.69, "sum over the atoms from the gas": 0.17}, "gap_eV": {"r²SCAN+rVV10": 3.13, "HSE06-D3(BJ)": 4.38}, "dipole_e_Å": 0.29, "other_bonds_since_the_reactants": "Sc23–H123, Sc27–C126 and Sc27–H129 formed"}, {"state": "the path's end", "is": "no minimum, but the point to which the atoms were dragged", "energy_eV": 0.66, "lengths_Å": {"C122–Sc23": 2.21, "Al121–F112": 1.67, "Al121–C122": 4.05}, "other_bonds_since_the_reactants": "Sc24–F112 parted"}, {"state": "the surface after the step", "is": "a minimum", "lengths_Å": {"C122–Sc23": 2.53}, "stiff_vibrations_per_cm": [1417, 1443, 2946, 2995, 3031], "bonded_neighbours_Å": {"Sc23": "F70 1.99, F98 2.00, F92 2.00, F99 2.05, F97 2.09, C122 2.53", "C122": "H125 1.10, H123 1.10, H124 1.10, Sc24 2.34, Sc23 2.53"}, "bader_charges_e": {"Sc23": 2.23, "C122": -0.58}, "gap_eV": {"r²SCAN+rVV10": 3.9, "HSE06-D3(BJ)": 5.18}, "band_edges_from_the_vacuum_eV": {"r²SCAN+rVV10": {"highest_filled": -7.55, "lowest_empty": -3.65}, "HSE06-D3(BJ)": {"highest_filled": -8.2, "lowest_empty": -3.02}}, "dipole_e_Å": 0.43, "other_bonds_since_the_reactants": "Sc24–C122 formed"}, {"state": "the leaving gas", "is": "a molecule of AlC₂H₆F", "lengths_Å": {"Al121–F112": 1.66}, "bonded_neighbours_Å": {"F112": "Al121 1.66", "Al121": "F112 1.66, C126 1.94, C130 1.94"}, "bader_charges_e": {"F112": -0.89, "Al121": 2.41}, "homo_lumo_gap_eV": {"r²SCAN+rVV10": 6.15, "HSE06-D3(BJ)": 6.69}}]}, "structures": {"about": "Positions in Å of the reacting groups and the atoms that hold them, with the vacuum along +z. The minima and saddles are r²SCAN+rVV10's. The slab is periodic in its plane, so two bonded atoms may be printed a cell apart.", "the path's start": "Sc23 8.86 1.26 16.01; Sc24 7.65 -2.58 16.15; Sc27 3.85 -1.23 16.00; F70 9.03 1.39 14.05; F92 10.75 0.61 16.20; F97 9.50 3.12 16.34; F98 6.98 1.96 15.79; F99 8.26 -0.69 15.83; F112 7.47 -2.25 18.10; Al121 6.82 -0.92 19.20; C122 7.99 0.57 18.48; H123 7.37 0.99 17.69; H124 8.24 1.36 19.19; H125 8.92 0.09 18.14; C126 4.96 -0.92 18.40; H127 4.74 -1.97 18.16; H128 4.16 -0.48 19.00; H129 5.15 -0.27 17.54; C130 7.03 -1.45 21.06; H131 6.61 -0.69 21.73; H132 6.50 -2.39 21.28; H133 8.07 -1.59 21.34", "the surface after the step": "Sc23 8.78 0.97 15.87; Sc24 7.72 -2.28 16.06; Sc27 3.81 -1.22 15.93; F70 8.91 1.55 13.97; F92 10.70 0.40 16.02; F97 9.46 2.91 16.29; F98 6.96 1.74 16.17; F99 8.16 -0.71 14.88; C122 8.28 -0.71 17.69; H123 7.30 -0.89 18.17; H124 8.57 0.25 18.15; H125 9.00 -1.41 18.14"}, "notes_on_the_results": {"doubts": ["Another proposed path, which might be lower, came to nothing in DFT. A fragment took another site first."]}, "run_times": ["search for a molecule's low forms with the learned potential OrbMol-v2, 2 runs (10 to 13 atoms): 18 s each on 8 vCPUs (AMD EPYC).", "search for the step's paths with the learned potential PET-MAD and D3(BJ) (133 atoms): 3,818 s on 16 vCPUs (Intel Xeon).", "r²SCAN+rVV10 relaxation, with the learned potential PET-MAD choosing the steps, 12 runs (120 to 133 atoms): 62 to 544 s each on 16 vCPUs (AMD EPYC, AMD EPYC 9755, Intel Xeon).", "r²SCAN+rVV10 single point, with a search for lower electronic states, 14 runs (120 to 133 atoms): 87 to 339 s each on 16 vCPUs (AMD EPYC, AMD EPYC 9755, Intel Xeon).", "r²SCAN+rVV10 relaxation of a molecule in the DFT code, with the learned potential PET-MAD choosing the steps, 3 runs (10 to 13 atoms): 21 to 46 s each on 8 vCPUs (AMD EPYC).", "r²SCAN+rVV10 single point of a molecule in the DFT code, with a search for lower electronic states, 5 runs (10 to 13 atoms): 26 to 53 s each on 8 vCPUs (AMD EPYC, AMD EPYC 9755).", "r²SCAN+rVV10 search for saddles and their ends in the DFT code, with the learned potential PET-MAD choosing the steps (133 atoms): 14,733 s on 16 vCPUs (AMD EPYC).", "rev-vdW-DF2 single point of a molecule in the DFT code, with a search for lower electronic states, 4 runs (10 to 13 atoms): 19 to 44 s each on 8 vCPUs (AMD EPYC).", "RPBE single point of a molecule in the DFT code, with a search for lower electronic states, 4 runs (10 to 13 atoms): 11 to 21 s each on 8 vCPUs (AMD EPYC).", "HSE06-D3(BJ) single point of a molecule in the DFT code, with a search for lower electronic states, 4 runs (10 to 13 atoms): 29 to 46 s each on 8 vCPUs (AMD EPYC, AMD EPYC 9755).", "ωB97M-V single point of a molecule in the DFT code, with a search for lower electronic states, 2 runs (10 to 13 atoms): 115 to 118 s each on 8 vCPUs (AMD EPYC).", "rev-vdW-DF2 single point, with a search for lower electronic states, 3 runs (120 to 123 atoms): 55 to 151 s each on 16 vCPUs (AMD EPYC, AMD EPYC 9755).", "RPBE single point, with a search for lower electronic states, 3 runs (120 to 123 atoms): 38 to 135 s each on 16 vCPUs (AMD EPYC, AMD EPYC 9755, Intel Xeon).", "HSE06-D3(BJ) single point, with a search for lower electronic states (120 atoms): 1,115 s on 16 vCPUs (Intel Xeon).", "ωB97M-V single point, with a search for lower electronic states (120 atoms): 3,091 s on 16 vCPUs (Intel Xeon).", "rev-vdW-DF2 single points on 2 structures in the DFT code, with a search for lower electronic states (133 atoms): 523 s on 16 vCPUs (Intel Xeon).", "RPBE single points on 2 structures in the DFT code, with a search for lower electronic states (133 atoms): 199 s on 16 vCPUs (Intel Xeon).", "HSE06-D3(BJ) single points on 2 structures in the DFT code, with a search for lower electronic states (133 atoms): 40 s on one H100.", "ωB97M-V single points on 2 structures in the DFT code, with a search for lower electronic states (133 atoms): 104 s on one H100.", "r²SCAN+rVV10 force constants by finite differences in the DFT code, 3 runs (120 to 133 atoms): 833 to 3,321 s each on 16 vCPUs (Intel Xeon, Intel Xeon 6975P-C).", "r²SCAN+rVV10 force constants by finite differences in the DFT code, 2 runs (10 to 13 atoms): 196 to 324 s each on 8 vCPUs (AMD EPYC, AMD EPYC 9755).", "search for bound states with the learned potential PET-MAD and D3(BJ) (133 atoms): 587 s on 16 vCPUs (AMD EPYC).", "search for low forms with the learned potential PET-MAD and D3(BJ), 2 runs (116 to 123 atoms): 1,064 to 2,608 s each on 16 vCPUs (AMD EPYC, Intel Xeon).", "search for low forms with the learned potential PET-MAD and D3(BJ), 2 runs (116 to 120 atoms): 1,873 to 3,007 s each on 32 vCPUs (AMD EPYC).", "HSE06-D3(BJ) single point, with a search for lower electronic states, 2 runs (120 to 123 atoms): 21 to 24 s each on one H100.", "ωB97M-V single point, with a search for lower electronic states (120 atoms): 54 s on one H200.", "ωB97M-V single point, with a search for lower electronic states (123 atoms): 57 s on one H100.", "r²SCAN+rVV10 relaxation of a molecule in the DFT code, with the learned potential OrbMol-v2 choosing the steps, 2 runs (10 to 13 atoms): 20 to 28 s each on 16 vCPUs (AMD EPYC).", "a run of the DFT code that needed more memory, 2 runs (10 to 13 atoms): 31 to 49 s each on 8 vCPUs (AMD EPYC).", "ωB97M-V single point of a molecule in the DFT code, with a search for lower electronic states, 2 runs (10 to 13 atoms): 19 s each on one H200."]}